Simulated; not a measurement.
{"formula": "TiNiSb", "space_group": "F-43m", "property": "relaxed structure and ground state", "method": {"name": "vdW-DF-cx", "program": "VASP 6.6.1", "in_general": "The crystal is relaxed with density functional theory in VASP, a plane-wave PAW code, using vdW-DF-cx, a nonlocal van der Waals functional, with spin. DFT starts from a learned potential's guess (PET-MAD or PET-OMat) where that lies near the starting structure, and from the starting structure too where the guess goes far. A few collinear magnetic orders are tried wherever a moment survives, and the relaxation keeps the starting symmetry unless such an order lowers it. All this is at 0 K, for perfectly ordered crystals, without zero-point energy, spin–orbit coupling or a Hubbard U. VASP gives the energies, forces and stresses, and our own optimiser moves the atoms and the cell, with the stress corrected for the finite cutoff."}, "structure": {"cell": {"a": 5.886}, "sites": [["Ti", "4a", 0, 0, 0], ["Ni", "4c", 0.25, 0.25, 0.25], ["Sb", "4b", 0.5, 0.5, 0.5]], "relaxed_in": "vdW-DF-cx", "starting_structure": "a measured one from the Crystallography Open Database", "before_relaxation": {"space_group": "F-43m", "cell": {"a": 5.878}, "sites": [["Ti", "4a", 0, 0, 0], ["Ni", "4c", 0.25, 0.25, 0.25], ["Sb", "4b", 0.5, 0.5, 0.5]]}}, "values": {"volume_Å3_per_atom": 16.99, "density_g_per_cm3": 7.44, "formation_energy_eV_per_atom": -0.514, "band_gap_eV": 0.0, "magnetic_order": "none"}, "measured": ["Measured at an unlisted temperature: a = 5.878 Å (Acta Physica Polonica, A 44, 147, 1973; COD 1539550). The relaxed volume is 0.4% larger."], "notes_on_the_results": {"notes": ["Relaxed TiNiSb: space group F-43m, 3 atoms in the primitive cell, 16.99 Å³ per atom, 7.44 g/cm³", "Neighbours: Ti has 4 Ni at 2.55 Å and 6 Sb at 2.94 Å. Ni has 4 Sb at 2.55 Å and 4 Ti at 2.55 Å. Sb has 4 Ni at 2.55 Å and 6 Ti at 2.94 Å.", "Formation energy: −0.514 eV per atom, from ω-Ti (space group P6/mmm; vdW-DF-cx puts this form 14 meV per atom lower than hcp Ti), ferromagnetic fcc Ni (space group Fm-3m) and rhombohedral Sb (space group R-3m).", "Magnetism: no moments. No lower state came from starting with parallel or opposed spins.", "Band gap (vdW-DF-cx): none, so it is a metal. The density of states at the Fermi level, averaged over about 0.1 eV, is 1.06 per eV per atom."]}, "run_times": {"this_calculation": ["VASP, vdW-DF-cx single point, 11 runs (light settings): from 22 s (3 atoms, 8×8×8 k-mesh) to 3.5 min (6 atoms, 256 k-points, spin-polarised) on 16 vCPUs, summing to 15 min.", "The learned potential PET-OMat, finite-difference Hessian to precondition DFT's relaxation, 2 runs (3 atoms): 8 to 9 s each on 4 vCPUs (AMD EPYC).", "VASP, vdW-DF-cx relaxation, 2 runs (3 atoms): 74 s (7×7×7 k-mesh, 3 steps) and 2.2 min (13×13×13 k-mesh, 4 steps) on 16 vCPUs.", "VASP, vdW-DF-cx single point with band energies (3 atoms, 1,024 k-points, bands at 96 k-points): 45 s on 16 vCPUs (AMD EPYC).", "Together these used 5.0 vCPU-hours."]}}